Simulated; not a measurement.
{"formula": "PbN2Cl2", "space_group": "C2/m", "property": "spin–orbit splittings at the band edges", "method": {"name": "r²SCAN with spin–orbit coupling", "program": "dft", "known_error": "In our tests on 11 semiconductors with no atom heavier than tellurium, r²SCAN's split-off energies were typically 5% under the measured ones (in Carrier and Wei, arXiv:cond-mat/0403409), while its gaps are usually too narrow, and its spin splittings have had only one test against measurement (Sakano et al., arXiv:1205.3005)."}, "notes": ["The bands, and so the gap, were made self-consistent with spin–orbit coupling, with no atom moved.", "The crystal has an inversion, which with time reversal keeps every level twofold, so no band's spins are split.", "Coordinates of k are in the reciprocal axes of the conventional cell.", "The remaining notes are on the crystal's structure and ground state.", "Without spin–orbit coupling, the gap in r²SCAN+rVV10 of a halide of Tl or Pb is typically about 10% too narrow.", "With spin–orbit coupling a gap in r²SCAN+rVV10 is usually too narrow, so it needn't be nearer the real one than the gap without."], "structure": {"cell": {"a": 7.495, "b": 4.347, "c": 8.725, "beta": 99.26}, "sites": [["Pb", "2a", 0, 0, 0], ["N", "4i", 0.0468, 0, 0.458], ["Cl", "4i", 0.3658, 0, 0.1715]], "relaxed_in": "r²SCAN+rVV10", "starting_structure": "a calculated one from the Alexandria database"}, "values": {"r²SCAN_gap_without_the_coupling_eV": 3.42, "r²SCAN_gap_with_the_coupling_eV": 2.91, "valence_top_at": "near k = (0, 0.67, 0)", "conduction_bottom_at": "zone-boundary point k = (0, 0, 0.5)", "valence_spin_splitting_meV": 0, "valence_spin_splitting_coefficient_α_eV_Å": 0, "conduction_spin_splitting_meV": 0, "conduction_spin_splitting_coefficient_α_eV_Å": 0}, "ground_state": {"method": "r²SCAN+rVV10", "program": "dft", "energy_above_hull_meV_per_atom": 66, "magnetic_order": "none"}, "notes_on_the_results": {"notes": ["Without the coupling, neither edge is a threefold level that lies clear of the other bands, so no split-off energy is given."]}, "run_times": {"this_property": ["r²SCAN single point, 2 runs (5 atoms): 6 s (72 k-points) and 12 s (288 k-points) on 4 vCPUs (Intel Xeon).", "r²SCAN single point with band energies, 3 runs (5 atoms, 72 k-points): from 5 s (bands at 8 k-points) to 13 s (bands at 133 k-points) on 4 vCPUs (Intel Xeon), summing to 27 s.", "r²SCAN+SOC single point with band energies (5 atoms, 72 k-points, with a search for the band edges over many further k-points): 6 s on 16 vCPUs (Intel Xeon).", "Together these used 4.6 vCPU-minutes."]}}